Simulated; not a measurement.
{"formula": "AlAs", "space_group": "F-43m", "property": "the optical frequencies, with the atoms that move in each", "method": {"name": "lattice dynamics at Γ, starting from the crystal as relaxed in SCAN", "program": "VASP 6.6.1", "run_in": "SCAN", "as_run": ["VASP calculated the vibrations at Γ from displacements in SCAN, for the relaxed crystal."], "in_general": "The harmonic frequencies at the zone centre of the primitive cell are calculated in the ground state's own method and magnetic order, for a metal or an insulator. They leave out the longitudinal shift, anharmonicity and the rest of the zone, so they can't show that a crystal is stable. Against 15 or more crystals' measurements, r²SCAN's and HSE06's highest frequency was typically 2 or 3% off, more if soft. Our DFT code gives the force constants, or VASP the forces on displaced atoms, from which our own scripts take them. The scripts impose the crystal's symmetry and the acoustic sum rule, and find the modes."}, "notes": ["VASP calculated the vibrations at Γ from displacements in SCAN, for the relaxed crystal."], "structure": {"cell": {"a": 5.67}, "sites": [["Al", "4a", 0, 0, 0], ["As", "4c", 0.25, 0.25, 0.25]], "relaxed_in": "SCAN", "starting_structure": "a measured one from the Crystallography Open Database"}, "values": {"lowest_optical_vibration_at_Γ_in_cm⁻¹": 361, "highest_vibration_at_Γ_without_the_longitudinal_shift_in_cm⁻¹": 361}, "notes_on_the_results": {"notes": ["Optical vibrations at Γ in cm⁻¹: 361 (×3). Its kinetic energy is 74% Al and 26% As. In a polar crystal these are the transverse frequencies.", "Each element's frequency in cm⁻¹, if one of its atoms moved in every primitive cell, all in step, with the other atoms held, as a root mean square over sites and directions: Al 310 and As 186. The root mean square of all the frequencies at Γ, with the three acoustic ones as zero, is 255 cm⁻¹."]}, "run_times": {"this_calculation": ["VASP, SCAN forces in one displaced cell for Γ phonons, 4 runs (2 atoms, 7×7×7 k-mesh): 14 to 16 s each on 16 vCPUs, summing to 61 s."]}}